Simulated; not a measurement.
{"formula": "HfO2", "space_group": "Pbca", "property": "core-level binding energy in X-ray photoemission", "of": {"line": "Hf 4f7/2"}, "method": {"name": "HSE06 without the valence electrons' spin–orbit coupling, with a core electron taken out of one atom in a supercell of 96 atoms, and the valence electrons relaxed (ΔSCF)", "program": "dft", "known_error": "In our tests without moments, this calculation in HSE06 put 15 measured lines of elements past Ti too low by 0.4 to 2.8 eV, so only differences between one element's crystals should be set against measurements."}, "notes": ["The hole leaves the supercell charged. The DFT code adds 0.43 eV for its periodic images, with the electrons' permittivity of 4.6 to 4.8 that it gives in r²SCAN.", "Counted from the valence band's top, an energy tells as much of that top as of the atom's charge, and a spectrum that is counted from the Fermi level would lie higher.", "The energies are the calculation's own, with no measured line to set their scale. In the supercell, the DFT code's search for a lower state of the electrons was off. Satellites, vibrations and surfaces are left out.", "The remaining notes are on the crystal's structure and ground state.", "The measured crystal that matches it was made under high pressure, and may be only metastable at normal pressure.", "A real form can lie above another if it is made at high pressure or temperature. DFT can also misrank two forms, as r²SCAN puts rutile above anatase, and hcp Co above bcc.", "The gap in r²SCAN is typically 20 to 30% too narrow, by our tests."], "structure": {"cell": {"a": 5.063, "b": 10.012, "c": 5.23}, "sites": [["Hf", "8c", 0.2453, 0.1155, 0.0351], ["O", "8c", 0.0023, 0.0229, 0.7385], ["O", "8c", 0.1275, 0.7102, 0.3742]], "relaxed_in": "r²SCAN", "starting_structure": "a measured one from the Crystallography Open Database"}, "values": {"binding_energy_from_the_valence_band_top_eV": 13.55, "counted_from": "the valence band's top"}, "ground_state": {"method": "r²SCAN", "program": "dft", "energy_above_hull_meV_per_atom": 15, "magnetic_order": "none"}, "notes_on_the_results": {"notes": ["The same calculation in plain r²SCAN gives 14.83 eV. Part of that difference is the core's own, and alike in all of the element's crystals.", "The remaining notes are on the crystal's structure and ground state.", "The crystal lies 15 meV per atom above another structure of this formula, a measured one (COD 1528988) in space group P2_1/c."]}, "run_times": {"this_property": ["HSE06 single point (24 atoms, 16 k-points): 22 s on 16 vCPUs (AMD EPYC).", "r²SCAN DFPT permittivity and Born charges with their ground state (24 atoms, 48 k-points, further k-points of its own for the field's response): 28 s on 16 vCPUs (AMD EPYC).", "pydefect, image-charge correction: 2 s on 4 vCPUs (AMD EPYC).", "HSE06 ΔSCF core-level binding energy from a ground state and a spin-polarised core-hole run (96 atoms, 4 k-points): 38 min on 32 vCPUs (AMD EPYC).", "r²SCAN single point (24 atoms, 16 k-points): 11 s on 4 vCPUs (AMD EPYC).", "r²SCAN ΔSCF core-level binding energy from a ground state and a spin-polarised core-hole run (96 atoms, 4 k-points): 2.8 min on 16 vCPUs (AMD EPYC).", "Together these used 21 vCPU-hours."]}}